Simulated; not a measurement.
{"formula": "SrCaAu2Ge2", "space_group": "P-3m1", "property": "Bader charges", "method": {"name": "r²SCAN, with Bader's analysis of the density", "program": "our DFT code", "known_error": "In our tests on over 100 crystals, our DFT code's and VASP's mean charges of an element differed by 0.01 e in the median, and by about 0.3 e at most, in perchlorates, where our DFT code's match a calculation with all the electrons."}, "notes": ["A Bader charge is not an oxidation state: in a salt it's usually smaller, and in an alloy it also counts how the atoms share the space.", "Our own script averages the atoms' charges, and gives any maximum of the density on a bond between two like atoms of a non-metal or metalloid to those atoms.", "Electrons between the atoms, as in an electride, count as an atom's unless the density has a maximum there.", "The values leave out spin–orbit coupling.", "The remaining notes are on the crystal's structure and ground state.", "r²SCAN can give a metal moments that are too large, or that the real one lacks, and can choose the wrong order."], "structure": {"cell": {"a": 4.419, "c": 8.432}, "sites": [["Sr", "1a", 0, 0, 0], ["Ca", "1b", 0, 0, 0.5], ["Au", "2d", "1/3", "2/3", 0.2685], ["Ge", "2d", "1/3", "2/3", 0.737]], "relaxed_in": "r²SCAN", "starting_structure": "a calculated one from the Alexandria database"}, "values": {"mean_charges_e": {"Sr": 1.44, "Ca": 1.46, "Au": -1.07, "Ge": -0.38}, "mean_basin_volumes_Å3": {"Sr": 19.5, "Ca": 13.8, "Au": 29.7, "Ge": 25.0}}, "ground_state": {"method": "r²SCAN", "program": "our DFT code", "energy_above_hull_meV_per_atom": 41, "magnetic_order": "ferromagnetic", "kind_of_order_is_decided_in_this_method": false}, "notes_on_the_results": {"notes": ["The remaining notes are on the crystal's structure and ground state.", "Another structure of this formula, one from our own calculations in space group P-6m2, lies 38 meV per atom below the crystal."]}, "run_times": {"this_property": ["Our DFT code, r²SCAN single point with Bader charges (6 atoms, 726 k-points, spin-polarised): 49 s on 4 vCPUs (AMD EPYC)."]}}